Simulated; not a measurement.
{"material": "amorphous Si₆₀Ba₂₉Zr₁₁ oxynitride with 19% N", "family": "silicate glasses and oxynitrides", "design": {"base": "Si", "second": "Ba", "second_percent": 29, "third": "Zr", "third_percent": 11, "fourth": null, "fourth_percent": 0, "nitrogen": 19}, "nominal_atomic_percent": {"Ba": 11.32, "N": 11.58, "O": 49.38, "Si": 23.42, "Zr": 4.29}, "method": "One cell of this glass, which learned potentials quenched from the melt and DFT then relaxed. One cell's values scatter about the glass's. Springs kept the hot anions from pairing. So fast a quench leaves more disorder than a real glass has, and the composition may really crystallise or unmix. VASP then calculated the cells in r²SCAN+rVV10 at one k-point, without spin. A cell counts as relaxed if no force is over 0.15 eV/Å. A learned potential proposes how the ions follow a strain or a field, and directions in which it slides are pinned. That can leave one cell's modulus a fifth too high. The moduli are Voigt's averages, an upper bound. Neighbours are counted within 1.32 times the cation's usual distance to its three nearest anions, and their means are over the cations. The mean bond length averages each kind of bond's median. The formation energy is from the elements' crystals and molecules, whose runs had their own cutoff and k-meshes, with no correction. The electrons' responses are plain r²SCAN's. The spectrum is of independent electrons on a finer mesh, with the empty bands raised by HSE06's shift. Tauc's line is fitted where α is 30,000 to 200,000 per cm, and no gap is given where it ends well below the cells' lowest transitions. The index is at 633 nm, from ε∞ in a finite field, with that spectrum's dispersion.", "check_against_measurements": {"summary": "Against measurements on dense films and bulk glasses of oxides and oxynitrides, this method's mean error, and its root-mean-square error in a change, were: density 1% low and 5% (45 cases); Young's modulus 18% low and 21% (29 cases); index 1% high and 3% (34 cases); dielectric constant κ 3% low and 37% (76 cases); Tauc gap 13% low and 23% (31 cases, and 1 with no value). Over amorphous materials of all sorts, they were 1% high and 2% for 50 bond lengths, and 1% high and 13% for 53 coordination numbers. No formation energy or thermal conductivity was compared.", "properties": {"density": {"bar": "met", "least_change_taken_as_resolved": "12%"}, "Young's modulus": {"bar": "missed, with an error in a change of 21% (23% among films), against a bar of 11% and 64% for predicting no change", "least_change_taken_as_resolved": "26%"}, "refractive index": {"bar": "missed, with an error in a change of 4.1% among films, against a bar of 3.5% and 19% for predicting no change", "least_change_taken_as_resolved": "7%"}, "dielectric constant κ": {"bar": "missed, with an error in a change of 37% (45% among films), against a bar of 15% and 90% for predicting no change", "least_change_taken_as_resolved": "57%"}, "Tauc gap": {"bar": "missed, with an error in a change of 23%, against a bar of 9% and 39% for predicting no change", "least_change_taken_as_resolved": "26%"}, "mean bond length": {"bar": "missed, with an error in a change of 2.7% among films, against a bar of 2% and 22% for predicting no change", "least_change_taken_as_resolved": "4%"}, "mean coordination number": {"bar": "missed, with an error in a change of 13% (15% among films), against a bar of 10% and 69% for predicting no change", "least_change_taken_as_resolved": "17%"}}}, "atoms_in_the_cell": {"Ba": 11, "N": 12, "O": 51, "Si": 24, "Zr": 5}, "density_g_per_cm3": 3.799, "youngs_modulus_gpa": 70.684, "mean_coordination": 5.175, "mean_bond_length_angstrom": 2.193, "formation_energy_ev_per_atom": -2.818, "static_dielectric_constant": 10.933, "refractive_index": 1.746, "tauc_gap_ev": 4.351, "bulk_modulus_gpa": 47.02, "shear_modulus_gpa": 28.286, "electronic_dielectric_constant": 2.976, "hse06_gap_between_levels_at_gamma_ev": 4.324, "failures": [], "structure_from_the_learned_potential": {"cubic_cell_side_angstrom": 11.705, "positions_angstrom": {"Ba": [[10.736, 10.761, 9.233], [5.866, 5.379, 2.466], [5.759, 8.487, 6.23], [9.945, 4.217, 5.043], [4.014, 5.51, 10.182], [10.55, 6.459, 1.322], [5.312, 9.209, 1.568], [3.08, 0.333, 0.571], [7.576, 0.833, 3.371], [0.785, 3.091, 0.754], [5.264, 3.408, 6.751]], "N": [[2.719, 3.318, 8.312], [8.037, 4.142, 10.518], [0.015, 4.208, 7.715], [11.653, 9.633, 2.231], [5.712, 9.184, 10.357], [0.535, 0.541, 1.568], [2.053, 10.981, 4.118], [10.169, 9.609, 6.766], [10.227, 10.821, 4.244], [10.002, 10.845, 0.283], [10.008, 3.507, 0.706], [1.605, 5.987, 1.606]], "O": [[10.717, 5.107, 10.552], [0.462, 1.606, 8.454], [1.161, 9.064, 9.248], [7.116, 11.434, 9.285], [5.091, 1.217, 8.681], [11.553, 5.211, 3.459], [8.696, 8.356, 0.292], [4.493, 10.301, 8.158], [4.296, 9.655, 4.576], [1.326, 9.247, 6.539], [7.533, 1.953, 8.151], [9.286, 2.531, 3.151], [4.744, 0.351, 6.261], [4.61, 5.469, 5.221], [0.626, 2.012, 4.241], [0.007, 8.479, 4.645], [7.938, 9.723, 4.985], [2.167, 6.28, 4.311], [1.975, 7.963, 11.627], [9.506, 8.192, 3.452], [3.3, 7.703, 6.014], [7.679, 2.49, 5.628], [7.423, 2.892, 1.282], [3.775, 7.94, 8.86], [3.227, 9.984, 10.535], [10.27, 7.684, 9.896], [9.933, 2.222, 7.13], [9.031, 5.385, 8.278], [2.714, 0.538, 8.167], [6.52, 1.918, 10.708], [3.371, 2.001, 4.463], [4.184, 6.874, 0.925], [1.283, 6.344, 9.156], [8.483, 4.982, 2.52], [8.584, 0.116, 6.358], [0.884, 10.408, 11.433], [4.926, 0.064, 2.652], [2.794, 8.414, 2.462], [2.165, 1.801, 10.528], [2.147, 3.883, 3.156], [1.816, 3.713, 5.739], [6.758, 7.888, 3.485], [10.248, 2.726, 9.708], [5.542, 4.21, 0.065], [6.273, 5.089, 8.567], [11.587, 7.277, 7.085], [7.717, 6.763, 10.087], [2.466, 5.66, 6.98], [8.33, 9.332, 9.632], [8.036, 9.942, 2.314], [7.344, 10.619, 0.063]], "Si": [[1.751, 9.253, 10.717], [6.604, 1.239, 9.263], [11.018, 2.763, 8.265], [2.004, 2.831, 4.413], [8.697, 9.988, 0.756], [8.018, 8.847, 3.566], [4.221, 0.159, 7.766], [4.348, 9.323, 9.498], [6.849, 3.346, 11.485], [1.692, 4.168, 7.315], [8.883, 3.509, 1.933], [2.072, 1.88, 8.923], [8.417, 1.693, 6.789], [11.489, 8.717, 6.299], [1.399, 5.383, 3.133], [9.326, 10.514, 5.667], [2.634, 7.251, 1.281], [11.528, 10.79, 0.988], [8.772, 7.939, 10.371], [3.209, 6.13, 5.551], [7.714, 5.315, 9.251], [10.761, 9.306, 3.554], [9.708, 3.847, 10.818], [7.025, 10.129, 10.235]], "Zr": [[2.373, 9.002, 4.377], [1.953, 7.698, 7.877], [0.313, 0.169, 3.517], [3.938, 0.003, 4.345], [11.012, 6.046, 8.778]]}}, "structure_relaxed_by_dft": {"cubic_cell_side_angstrom": 11.658, "positions_angstrom": {"Ba": [[10.695, 10.822, 9.269], [5.842, 5.312, 2.457], [5.714, 8.289, 6.177], [9.856, 4.269, 4.973], [3.968, 5.484, 10.126], [10.513, 6.434, 1.246], [5.33, 9.152, 1.543], [3.073, 0.341, 0.642], [7.547, 0.799, 3.31], [0.781, 3.107, 0.71], [5.168, 3.377, 6.691]], "N": [[2.682, 3.324, 8.348], [8.001, 4.166, 10.504], [0.007, 4.191, 7.589], [0.059, 9.537, 2.302], [5.714, 9.197, 10.311], [0.52, 0.541, 1.638], [2.039, 10.99, 4.129], [10.102, 9.666, 6.812], [10.151, 10.756, 4.23], [10.007, 10.688, 0.369], [9.952, 3.336, 0.646], [1.62, 5.974, 1.551]], "O": [[10.764, 4.95, 10.491], [0.444, 1.597, 8.352], [1.106, 9.04, 9.249], [7.187, 11.422, 9.215], [5.074, 1.202, 8.696], [11.495, 5.152, 3.354], [8.529, 8.286, 0.33], [4.514, 10.267, 8.071], [4.25, 9.608, 4.582], [1.291, 9.282, 6.588], [7.478, 2.001, 8.061], [9.309, 2.477, 3.143], [4.727, 0.454, 6.234], [4.593, 5.536, 5.211], [0.667, 2.061, 4.33], [11.634, 8.446, 4.713], [7.893, 9.616, 5.003], [2.104, 6.247, 4.288], [2.083, 7.956, 11.558], [9.476, 8.131, 3.421], [3.195, 7.703, 5.979], [7.588, 2.578, 5.539], [7.374, 2.889, 1.314], [3.756, 7.936, 8.824], [3.225, 10.02, 10.437], [10.19, 7.532, 10.007], [9.872, 2.214, 6.982], [8.976, 5.37, 8.249], [2.702, 0.539, 8.117], [6.568, 1.904, 10.665], [3.442, 2.002, 4.3], [4.228, 6.811, 0.929], [1.271, 6.31, 9.151], [8.526, 4.937, 2.49], [8.44, 0.166, 6.224], [0.933, 10.376, 11.463], [4.944, 11.651, 2.621], [2.839, 8.378, 2.45], [2.072, 1.72, 10.495], [2.159, 3.877, 3.109], [2.066, 3.719, 5.729], [6.732, 7.777, 3.498], [10.121, 2.667, 9.547], [5.474, 4.147, 0.057], [6.21, 5.026, 8.516], [11.49, 7.3, 7.128], [7.585, 6.763, 9.995], [2.438, 5.674, 6.988], [8.349, 9.308, 9.629], [7.952, 9.869, 2.335], [7.349, 10.641, 0.066]], "Si": [[1.778, 9.251, 10.68], [6.611, 1.259, 9.206], [10.948, 2.744, 8.129], [2.08, 2.838, 4.38], [8.638, 9.917, 0.79], [7.978, 8.76, 3.577], [4.218, 0.178, 7.732], [4.357, 9.325, 9.432], [6.82, 3.333, 11.455], [1.705, 4.157, 7.29], [8.883, 3.443, 1.916], [2.037, 1.859, 8.89], [8.326, 1.741, 6.677], [11.411, 8.752, 6.354], [1.393, 5.36, 3.072], [9.237, 10.487, 5.659], [2.681, 7.221, 1.268], [11.53, 10.704, 1.073], [8.676, 7.884, 10.363], [3.147, 6.123, 5.529], [7.645, 5.285, 9.205], [10.727, 9.251, 3.572], [9.663, 3.754, 10.729], [7.036, 10.136, 10.187]], "Zr": [[2.312, 8.991, 4.334], [1.93, 7.703, 7.859], [0.273, 0.237, 3.589], [3.963, 11.639, 4.333], [10.975, 6.007, 8.766]]}}, "run_times": ["melt and quench on the learned potential PET-MAD-S 1.6 (with VASP's single points, to correct its pressure), 6 runs (95 to 103 atoms): 4,724 to 6,907 s each on 4 vCPUs (AMD EPYC, Intel Xeon).", "r²SCAN+rVV10 relaxation in VASP, 6 runs (95 to 103 atoms): 410 to 2,878 s each on 16 vCPUs (AMD EPYC, Intel Xeon).", "r²SCAN response to a field in VASP, 4 runs (102 to 103 atoms): 1,005 to 2,464 s each on 16 vCPUs (AMD EPYC, Intel Xeon).", "r²SCAN+rVV10 force constants in VASP, 4 runs (102 to 103 atoms): 702 to 924 s each on 16 vCPUs (AMD EPYC, Intel Xeon).", "r²SCAN+rVV10 elastic constants in VASP, 6 runs (95 to 103 atoms): 782 to 2,237 s each on 16 vCPUs (AMD EPYC, Intel Xeon).", "HSE06 levels in VASP, 4 runs (102 to 103 atoms): 193 to 330 s each on 16 vCPUs (AMD EPYC, Intel Xeon).", "r²SCAN optical spectrum in VASP, 4 runs (102 to 103 atoms): 527 to 1,140 s each on 16 vCPUs (AMD EPYC, Intel Xeon).", "r²SCAN response to a field in VASP (again, by damped steps, as the Born charges had missed their sum rule) (103 atoms): 3,189 s on 16 vCPUs (AMD EPYC)."]}